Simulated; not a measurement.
{"material": "amorphous SiO₂/largely crystalline HfO₂ with an oxide layer of 75% B and 25% Sn", "family": "dipole layers between amorphous silica and largely crystalline hafnia", "design": {"dopant": "Sn", "codopant": "B", "share": 75}, "added_cations_1e14_per_cm2": {"B": 5.44, "Sn": 1.81}, "method": "Learned potentials made this structure. NEP89 quenched the two films, and PET-MAD relaxed them, and then, with every mass set to 25 u, melted the middle of the stack at 5000 K, held it at 3200 K for 4.5 ps, cooled it to 1400 K in 9 ps and then to 100 K, and relaxed it. r²SCAN at 500 eV (PAW, Γ point, dipole correction) then relaxed it for up to 12 steps, towards 0.12 eV/Å. Atoms tagged 0 stayed where the potentials put them, and those tagged 2 moved as one body. The undoped stacks' and crystalline oxides' values were calculated beforehand in the DFT code, with the same PAW files. A threshold shift is the vacuum step of a blank, which is the same stack with a layer of HfO₂, less this stack's.", "check_against_measurements": "This method missed its check: for six elements, differences between mean shifts were 0.32 V off, where 0.25 was allowed and predicting no change gives 0.44. That supports a large change's direction, and not its size. The other quantities are unchecked. No measured shift was compared for B. No measured shift was compared for Sn.", "limits": "There is no silicon channel, gate metal or fixed charge, and the layer was put at the interface by hand. The potentials have no explicit long-range electrostatics. PET-MAD's energies favour large dipoles more than r²SCAN's do, so it probably exaggerates differences between layers. The slab's free faces can set its gap. The melt's height is fixed by an assumed volume for each oxide, which the added thickness mostly repeats.", "note": "This is one small glass. Its step scatters from glass to glass by 0.6 to 1.2 V, depending on the layer, so only the mean of many is a prediction. A state's shares are as the DFT code divides it among the atoms, and another division would give other shares.", "zero_of_the_shifts": "The blank only adds HfO₂ to HfO₂, which should shift nothing, yet its vacuum step lies 0.26 ± 0.05 V from that of the stack with no layer, for an unknown cause. So the zero of these shifts is unsure by about that much, and those from the blank were mostly more negative than the measured ones. This layer's mean shift is negative from the blank and positive from the stack with no layer, so the calculation doesn't show which way it moves a threshold.", "threshold_shift_of_all_cells_V": {"mean": -0.013, "standard_error": 0.08, "cells": 111, "mean_from_the_stack_with_no_layer": 0.24}, "r2SCAN": {"vacuum_step_hafnia_less_silica_eV": -2.194, "slab_gap_eV": 2.171, "highest_filled_state_shares": {"O": 0.95, "Si": 0.04, "Hf": 0.02, "B": 0.0, "Sn": 0.0}, "lowest_empty_state_shares": {"O": 0.51, "Si": 0.0, "Hf": 0.06, "B": 0.02, "Sn": 0.41}, "threshold_shift_V": 1.104, "largest_force_left_eV_per_angstrom": 1.43, "dopants": {"B": {"effective_coordination_number": 2.95, "oxygen_bond_angstrom": 1.369, "share_of_its_oxygens_on_Si": 0.11, "share_of_its_oxygens_on_Hf": 0.89}, "Sn": {"effective_coordination_number": 5.25, "oxygen_bond_angstrom": 2.056, "share_of_its_oxygens_on_Si": 0.1, "share_of_its_oxygens_on_Hf": 0.9}}, "Si_O_Si_bridges": 46, "oxygens_on_one_Si": 5, "O_O_bonds": 0}, "structure_from_the_learned_potentials": {"cell_angstrom": [10.5, 10.5, 29.0], "elements": "O O O Si O O Si Si O O O O O O Si O O Si Si O O O Si O O Si Si Si Si O O O Si Si O O O O O O O O O Si O Si O O O O O O Si Si Si O Si O Si O Si O O Si O Si Si O O O O O O O Hf Hf O O O Hf O O O Hf O Hf Hf O O O O Hf O Hf O O Hf O Hf O Hf O O Hf O Hf O O O O O O Hf O O O O Hf Hf Hf O O O O O Hf O Hf O O O Hf Hf Hf O O Hf O Hf O O O O O B B O Sn O B O O O O B O O O O O B Sn O B O", "tags": "010101000100110001111001111100000010100001110011001100111000000011110011212111122111122221111111211112222122122221112211222111121211211221221121111111111111111111111", "positions_angstrom": [[1.491, 1.993, 8.872], [2.495, 4.264, 10.222], [9.067, 2.102, 5.366], [4.631, 9.154, 11.916], [9.126, 8.83, 7.524], [3.457, 5.742, 12.233], [10.117, 4.784, 8.248], [3.852, 3.66, 6.535], [1.049, 8.034, 7.591], [4.525, 8.547, 10.415], [8.272, 7.332, 5.524], [5.706, 0.946, 8.093], [7.323, 2.134, 9.797], [0.327, 10.165, 8.928], [5.2, 6.271, 7.15], [8.322, 10.027, 5.329], [3.523, 3.583, 8.096], [0.519, 1.03, 9.763], [2.362, 5.626, 11.049], [0.933, 5.412, 11.795], [8.189, 8.496, 11.623], [2.605, 4.09, 5.623], [10.39, 8.672, 8.527], [1.333, 0.652, 11.12], [8.974, 6.064, 11.565], [8.38, 2.166, 11.108], [7.495, 9.908, 11.345], [9.975, 4.807, 11.385], [1.323, 4.971, 5.998], [8.034, 4.657, 5.72], [4.728, 7.453, 6.144], [4.507, 6.543, 8.597], [7.152, 0.854, 8.845], [3.943, 8.838, 6.44], [2.485, 6.973, 10.074], [4.949, 4.838, 6.446], [10.098, 4.615, 9.789], [9.481, 3.463, 7.544], [6.614, 1.457, 5.648], [8.233, 0.871, 7.626], [0.058, 4.29, 5.258], [7.241, 10.007, 9.731], [2.551, 2.147, 12.892], [3.696, 7.772, 9.272], [1.112, 4.947, 7.626], [1.286, 8.006, 5.978], [9.692, 1.817, 10.082], [3.536, 1.936, 10.417], [4.82, 10.1, 6.013], [6.773, 6.34, 7.411], [9.42, 3.404, 11.97], [10.114, 7.868, 9.924], [9.26, 3.594, 5.927], [5.319, 1.043, 6.503], [2.759, 2.929, 9.364], [2.617, 6.634, 14.598], [2.785, 1.144, 11.635], [9.29, 6.03, 7.609], [9.034, 8.709, 5.9], [0.013, 8.662, 5.25], [8.076, 6.075, 6.527], [2.578, 8.879, 5.59], [1.52, 6.485, 5.501], [8.101, 0.973, 6.003], [6.083, 9.821, 12.132], [3.91, 6.569, 13.572], [9.49, 7.593, 11.428], [10.472, 7.934, 12.694], [3.565, 8.89, 8.019], [4.25, 2.17, 6.107], [3.584, 10.351, 12.129], [8.416, 0.631, 11.824], [6.754, 5.494, 23.043], [7.033, 7.451, 18.876], [4.042, 5.731, 23.143], [2.305, 8.092, 16.3], [5.874, 3.031, 14.879], [5.41, 6.065, 17.33], [9.097, 10.101, 18.996], [4.159, 1.828, 23.183], [8.066, 0.38, 23.185], [0.888, 10.308, 19.611], [0.369, 4.066, 16.911], [4.928, 1.431, 18.606], [1.75, 9.742, 17.194], [6.824, 7.422, 22.357], [1.26, 3.687, 21.574], [5.12, 7.444, 23.576], [10.34, 3.612, 23.162], [6.936, 9.196, 16.473], [0.504, 7.206, 19.847], [5.326, 8.148, 17.391], [1.693, 4.29, 19.67], [7.121, 5.472, 18.439], [8.152, 1.612, 20.832], [9.274, 2.364, 15.218], [9.416, 9.202, 22.978], [1.462, 6.386, 17.023], [0.562, 5.435, 18.598], [3.411, 7.918, 18.222], [8.061, 1.336, 18.856], [7.882, 8.18, 23.75], [8.169, 6.304, 21.212], [9.032, 5.231, 22.737], [5.549, 2.078, 21.75], [1.314, 5.093, 15.367], [2.573, 2.238, 22.101], [4.752, 5.518, 21.328], [6.362, 0.496, 19.651], [2.188, 5.144, 22.58], [2.837, 0.12, 23.342], [8.341, 9.135, 21.268], [6.244, 4.0, 21.595], [3.234, 4.294, 16.061], [3.344, 1.083, 19.666], [3.014, 9.362, 20.996], [10.115, 6.891, 23.223], [4.032, 9.058, 22.813], [7.613, 3.034, 13.94], [8.938, 8.632, 16.135], [4.489, 3.779, 23.658], [5.35, 0.139, 23.303], [7.877, 3.418, 22.641], [9.059, 5.656, 18.736], [7.656, 0.869, 14.559], [8.969, 7.794, 19.622], [6.718, 3.922, 19.644], [9.243, 1.923, 22.52], [4.227, 8.333, 15.811], [0.064, 0.474, 23.13], [4.582, 10.161, 17.843], [0.591, 1.981, 16.319], [6.686, 0.238, 21.677], [2.805, 9.715, 18.936], [8.212, 6.844, 15.674], [2.735, 7.472, 23.039], [1.546, 0.342, 21.61], [5.126, 5.83, 14.314], [1.152, 6.949, 21.831], [5.657, 8.892, 21.41], [0.238, 1.942, 21.085], [10.394, 5.214, 21.25], [0.694, 8.918, 21.946], [2.444, 2.255, 17.131], [1.795, 2.076, 14.021], [10.324, 0.259, 18.913], [8.054, 4.928, 14.268], [5.846, 0.433, 15.572], [1.259, 3.246, 14.562], [8.8, 1.07, 15.265], [0.039, 6.084, 14.249], [9.636, 8.041, 17.765], [1.499, 0.997, 14.775], [4.35, 8.03, 13.027], [0.108, 7.413, 13.966], [7.39, 4.761, 16.512], [4.596, 3.194, 17.523], [0.272, 8.284, 15.054], [6.783, 1.577, 17.387], [10.181, 1.483, 18.25], [3.332, 3.227, 16.95], [5.276, 4.631, 15.873], [9.505, 0.178, 15.995], [7.96, 5.548, 15.441], [7.146, 2.734, 12.129]]}, "structure_after_r2SCAN": {"cell_angstrom": [10.5, 10.5, 29.0], "elements": "O O O Si O O Si Si O O O O O O Si O O Si Si O O O Si O O Si Si Si Si O O O Si Si O O O O O O O O O Si O Si O O O O O O Si Si Si O Si O Si O Si O O Si O Si Si O O O O O O O Hf Hf O O O Hf O O O Hf O Hf Hf O O O O Hf O Hf O O Hf O Hf O Hf O O Hf O Hf O O O O O O Hf O O O O Hf Hf Hf O O O O O Hf O Hf O O O Hf Hf Hf O O Hf O Hf O O O O O B B O Sn O B O O O O B O O O O O B Sn O B O", "tags": "010101000100110001111001111100000010100001110011001100111000000011110011212111122111122221111111211112222122122221112211222111121211211221221121111111111111111111111", "positions_angstrom": [[1.491, 1.993, 8.872], [2.461, 4.269, 10.219], [9.067, 2.102, 5.366], [4.664, 9.263, 11.85], [9.126, 8.83, 7.524], [3.487, 5.77, 12.203], [10.117, 4.784, 8.248], [3.852, 3.66, 6.535], [1.049, 8.034, 7.591], [4.526, 8.632, 10.372], [8.272, 7.332, 5.524], [5.706, 0.946, 8.093], [7.318, 2.144, 9.78], [0.278, 10.175, 8.995], [5.2, 6.271, 7.15], [8.322, 10.027, 5.329], [3.523, 3.583, 8.096], [0.519, 1.059, 9.784], [2.384, 5.651, 11.018], [0.97, 5.474, 11.812], [8.31, 8.633, 11.739], [2.605, 4.09, 5.623], [10.39, 8.672, 8.527], [1.359, 0.713, 11.142], [9.03, 6.176, 11.649], [8.366, 2.225, 11.059], [7.543, 9.984, 11.362], [10.003, 4.91, 11.394], [1.323, 4.971, 5.998], [8.034, 4.657, 5.72], [4.728, 7.453, 6.144], [4.507, 6.543, 8.597], [7.152, 0.854, 8.845], [3.943, 8.838, 6.44], [2.505, 7.003, 10.073], [4.949, 4.838, 6.446], [10.049, 4.683, 9.809], [9.481, 3.463, 7.544], [6.614, 1.457, 5.648], [8.233, 0.871, 7.626], [0.058, 4.29, 5.258], [7.327, 10.025, 9.749], [2.651, 2.337, 12.773], [3.714, 7.791, 9.254], [1.112, 4.947, 7.626], [1.286, 8.006, 5.978], [9.733, 1.912, 10.15], [3.579, 1.953, 10.357], [4.82, 10.1, 6.013], [6.773, 6.34, 7.411], [9.444, 3.534, 12.066], [10.124, 7.863, 9.92], [9.26, 3.594, 5.927], [5.319, 1.043, 6.503], [2.755, 2.943, 9.342], [2.743, 6.888, 14.519], [2.823, 1.221, 11.595], [9.29, 6.03, 7.609], [9.034, 8.709, 5.9], [0.013, 8.662, 5.25], [8.076, 6.075, 6.527], [2.578, 8.879, 5.59], [1.52, 6.485, 5.501], [8.101, 0.973, 6.003], [6.113, 9.911, 12.094], [3.984, 6.673, 13.455], [9.564, 7.69, 11.442], [10.643, 8.084, 12.628], [3.565, 8.89, 8.019], [4.25, 2.17, 6.107], [3.62, 10.448, 12.149], [8.382, 0.76, 11.875], [6.901, 5.907, 22.934], [7.17, 7.778, 18.721], [4.189, 6.144, 23.034], [2.44, 8.5, 16.14], [6.052, 3.083, 15.013], [5.531, 6.433, 17.17], [9.567, 10.323, 18.988], [4.306, 2.242, 23.074], [8.213, 0.793, 23.076], [1.332, 10.816, 19.465], [0.52, 4.427, 16.844], [5.424, 2.354, 18.854], [2.004, 10.148, 17.103], [6.971, 7.835, 22.248], [1.407, 4.1, 21.465], [5.268, 7.857, 23.467], [10.487, 4.025, 23.053], [7.095, 9.831, 16.456], [0.593, 7.611, 19.71], [5.583, 8.466, 17.181], [1.857, 4.714, 19.566], [7.234, 5.824, 18.32], [8.266, 2.076, 20.714], [9.491, 2.649, 14.978], [9.564, 9.615, 22.869], [1.731, 6.796, 17.0], [0.709, 5.819, 18.494], [3.98, 8.675, 18.259], [8.429, 1.505, 18.87], [8.03, 8.593, 23.641], [8.316, 6.717, 21.103], [9.179, 5.644, 22.628], [5.696, 2.491, 21.641], [1.478, 5.39, 15.313], [2.72, 2.651, 21.992], [4.899, 5.932, 21.219], [6.627, 0.772, 19.463], [2.335, 5.557, 22.471], [2.984, 0.534, 23.233], [8.488, 9.548, 21.159], [6.391, 4.413, 21.486], [3.375, 4.59, 15.963], [3.793, 1.76, 19.544], [3.266, 9.999, 20.837], [10.262, 7.304, 23.114], [4.179, 9.471, 22.703], [7.828, 3.342, 13.741], [9.059, 8.956, 15.903], [4.636, 4.192, 23.548], [5.497, 0.552, 23.194], [8.024, 3.832, 22.532], [9.16, 5.938, 18.63], [7.739, 1.201, 14.534], [9.118, 8.148, 19.512], [6.58, 4.209, 19.469], [9.39, 2.336, 22.411], [4.36, 8.729, 15.695], [0.211, 0.887, 23.021], [4.934, 11.345, 17.37], [0.783, 2.323, 16.217], [6.833, 0.652, 21.568], [3.232, 10.464, 18.718], [8.06, 7.314, 15.372], [2.882, 7.885, 22.929], [1.693, 0.755, 21.5], [5.234, 5.934, 14.164], [1.299, 7.362, 21.722], [5.804, 9.306, 21.3], [0.356, 2.347, 20.942], [10.539, 5.626, 21.135], [0.841, 9.331, 21.837], [2.574, 2.603, 17.084], [1.942, 2.357, 13.918], [10.72, 0.563, 18.77], [7.965, 5.262, 14.098], [6.316, 1.227, 16.044], [1.482, 3.567, 14.459], [8.987, 1.386, 15.106], [0.086, 6.362, 14.325], [9.615, 8.322, 17.547], [1.625, 1.299, 14.705], [4.428, 8.114, 12.936], [0.26, 7.648, 13.916], [7.488, 5.187, 16.363], [4.74, 3.653, 17.471], [0.47, 8.59, 14.963], [7.304, 2.334, 17.444], [10.432, 1.755, 18.104], [3.46, 3.566, 16.901], [5.405, 4.897, 15.793], [9.65, 0.494, 15.864], [7.914, 5.977, 15.224], [7.161, 2.951, 12.043]]}, "run_times": ["melt and quench of 2 cells with the learned potential PET-MAD, 64 runs (165 atoms): 3,891 to 7,274 s each on 4 vCPUs (AMD EPYC).", "r²SCAN relaxation, 127 runs (165 atoms): 132 to 909 s each on 16 vCPUs (AMD EPYC, Intel Xeon).", "HSE06 single point, 4 runs (165 atoms): 714 to 772 s each on 16 vCPUs (Intel Xeon)."]}